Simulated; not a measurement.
{"formula": "Co0.75Mn0.25Si", "space_group": "P2_13", "property": "random alloy", "of": {"alloy": "Co1-xMnxSi", "x": 0.25}, "method": {"name": "r²SCAN on a special quasirandom cell of 64 atoms, at 0 K and without the entropy of mixing", "program": "The DFT code, and icet 4.0 for the arrangement", "known_error": "We have no test on such alloys, and in our tests on eight alloys of two metals, the mixing energy missed the measured or fitted one by 17 meV per atom on average, and by 48 in Cu–Au."}, "notes": ["Those differ slightly, which adds to the error of any difference between the runs, and can by itself fail a check.", "The cell's spins were started in the ferromagnetic order that was found for MnSi. No other start was tried, so a lower state may exist, and a real alloy's spins may be disordered. The mixing energy is taken from each end member's own lowest state, which for CoSi has no moments.", "In our tests on metals, r²SCAN made strong magnets' moments 14% too large on average, and gave moments to many that have no magnetic order, which can also shift a mixing energy.", "The distances are means over each shared site's 13 nearest atoms.", "r²SCAN puts the magnetic metals Cr, Fe and Co too low in energy beside many of their compounds, so one that has been made can seem unstable, most of all where that element is among its competing phases. In our tests, the formation energies of CoSb, Co₂P, Zr₂Co, HfCo₂, FeGe, FeSi and Cr₃Si lay about 0.1 to 0.2 eV per atom above measured ones, but those of Pt's alloys with Cr or Fe (CrPt₃, FePt, FePt₃ and Fe₃Pt) lay about as far below."], "values": {"mixing_energy_meV_per_atom": 27.4, "interaction_parameter_eV_per_shared_site": 0.292, "formation_energy_eV_per_atom": -0.415, "net_spin_moment_μB_per_atom": 0.27, "mean_sizes_of_spin_moments_in_atomic_spheres_μB": {"Co": 0.46, "Mn": 1.18}, "density_g_per_cm3": 6.6, "volume_Å3_per_atom": 10.82, "volume_above_vegards_law_percent": -0.2, "mean_nearest_neighbour_distances_Å": {"Co–Co": 2.71, "Co–Mn": 2.73, "Co–Si": 2.37, "Mn–Mn": 2.69, "Mn–Si": 2.38}}, "structure": {"cell": {"a": 4.423}, "sites": [[{"Co": 0.75, "Mn": 0.25}, "4a", 0.1093, 0.1093, 0.1093], ["Si", "4a", 0.4066, 0.4066, 0.4066]], "relaxed_in": "r²SCAN", "starting_structure": "one between the relaxed CoSi and MnSi, both begun in the structure of CoSi, which is a measured one from the Crystallography Open Database"}, "ground_state": {"method": "r²SCAN", "program": "dft", "energy_above_hull_meV_per_atom": 32}, "notes_on_the_results": {"notes": ["Among measured and predicted phases the hull is of CoSi (P2_13), Mn5Si3 (P6_3/mcm) and CoSi2 (Fm-3m), and lies 5 meV per atom below the end members in this structure, from which the mixing energy is taken.", "The mixing energy takes the end members on the cell's own k-points, and would be 27.3 meV per atom with them on their usual meshes. In our tests on small cells of metals, the k-points left errors of up to 4 meV per atom in the mixing energy.", "Of its spins, 2 of the 23 on Co ended against the net moment, and none had turned over.", "The structure is the supercell's average, in CoSi's symmetry, and the atoms lie up to 0.07 Å from its sites. A learned potential took the relaxation's first steps, and DFT finished it.", "The formation energy is relative to ferromagnetic fcc Co (lower in r²SCAN than its usual form), antiferromagnetic δ-Mn (lower in r²SCAN than its usual form) and diamond Si.", "Another structure of this formula, one from OQMD in space group R3, is level with the crystal, and has nearly the same volume."]}, "run_times": {"this_property": ["The learned potential PET-OMat, first guess at the structure, which DFT may not use, 2 runs (8 atoms): 7 to 12 s each on 4 vCPUs.", "r²SCAN single point, 11 runs (8 atoms): from 6 s (5×5×5 k-mesh, spin-polarised) to 33 s (432 k-points, spin-polarised, light settings) on 4 vCPUs, summing to 2.9 min.", "r²SCAN single point, 17 runs: from 9 s (16 atoms, 6×6×6 k-mesh, spin-polarised, light settings) to 9.0 min (64 atoms, 150 k-points, spin-polarised) on 16 vCPUs, summing to 13 min.", "r²SCAN relaxation (8 atoms, 432 k-points, 8 steps): 22 s on 4 vCPUs (Intel Xeon).", "r²SCAN relaxation, 4 runs (spin-polarised): from 10 s (8 atoms, 432 k-points, 6 steps) to 7.9 min (64 atoms, 72 k-points, 6 steps) on 16 vCPUs (AMD EPYC), summing to 8.9 min.", "r²SCAN single point with band energies, 2 runs (8 atoms, 9×9×9 k-mesh): 11 s (bands at 9 k-points) and 15 s (bands at 162 k-points) on 4 vCPUs (Intel Xeon).", "r²SCAN single point with band energies, 2 runs (8 atoms): 12 s (1,024 k-points, bands at 121 k-points, spin-polarised) and 16 s (9×9×9 k-mesh, bands at 508 k-points) on 16 vCPUs.", "r²SCAN single point, 2 runs (16 atoms, 216 k-points, spin-polarised, light settings): 26 s to 2.5 min each on 16 vCPUs (AMD EPYC).", "The learned potential PET-OMat, relaxations of the shaken end members, with the choice of their supercell (64 atoms): 19 s on 4 vCPUs (Intel Xeon).", "icet and the learned potential PET-OMat, search for a special quasirandom structure, and its relaxation to start DFT from (64 atoms): 23 s on 4 vCPUs (Intel Xeon).", "Together these used 7.1 vCPU-hours.", "Its runs, timed or not, include those on its pure end members."]}}